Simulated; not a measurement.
{"formula": "Ba2CuPoO6", "space_group": "Fm-3m", "property": "relaxed structure and formation energy", "method": {"name": "r²SCAN", "program": "our DFT code", "known_error": "On oxides and halides in our tests, it missed measured formation enthalpies by 0.07 eV per atom and volumes by 1% on average."}, "notes": ["A learned potential took the relaxation's first steps, and DFT finished it. No distortion of lower symmetry was looked for, except any that an order of spins or orbitals brings, so the crystal may be unstable against one.", "The values with spin–orbit coupling rest on a further run, with no atom moved and the spins started along c. All the others leave it out. In our tests on six compounds, our DFT code and VASP differed by 0.01 eV per atom on average in the coupling's effect on the formation energy.", "The hull is built from a list of measured and predicted phases of these elements, in the same method. Most of those were relaxed by a learned potential and then loosely by DFT, which in a few left the potential's cell as it was.", "In our tests the cohesive energies of 22 transition metals missed by 0.4 eV per atom on average, and a compound carries its elements' errors in proportion.", "Without spin–orbit coupling, which lowers free atoms of Tl, Pb, Bi and Po, the cohesive energy is too high.", "The density takes Po's mass number as 209.", "The states at the Fermi level are averaged over about 0.1 eV.", "The formation energy is relative to bcc Ba, fcc Cu, simple cubic Po and O₂ molecules.", "Nearly all the compounds of Po from which the hull is built are copies of like elements' compounds, so a missing competing phase is likelier than usual.", "Polonium has no stable isotope, so this crystal is radioactive.", "Without a U, r²SCAN can turn an insulating oxide or halide with moments into a metal.", "r²SCAN can give a metal moments that are too large, or that the real one lacks, and can choose the wrong order."], "structure": {"cell": {"a": 8.257}, "sites": [["Ba", "8c", 0.25, 0.25, 0.25], ["Cu", "4a", 0, 0, 0], ["Po", "4b", 0.5, 0.5, 0.5], ["O", "24e", 0.2467, 0, 0]], "relaxed_in": "r²SCAN", "before_relaxation": {"source": "a calculated one, made by putting other elements into a structure from the Materials Project or the Crystallography Open Database, with its cell estimated from like compounds, by learned potentials and a fit to DFT's volumes", "space_group": "I4/m", "cell": {"a": 5.684, "c": 8.817}, "sites": [["Ba", "4d", 0, 0.5, 0.25], ["Cu", "2a", 0, 0, 0], ["Po", "2b", 0, 0, 0.5], ["O", "4e", 0, 0, 0.2677], ["O", "8h", 0.227, 0.2548, 0]]}}, "values": {"formation_energy_eV_per_atom": -1.807, "energy_above_hull_meV_per_atom": 0, "cohesive_energy_eV_per_atom": 4.52, "band_gap_eV": 0.0, "states_at_fermi_level_per_eV_per_atom": 0.07, "unenhanced_sommerfeld_coefficient_mJ_per_K2_per_mol_of_atoms": 0.17, "density_g_per_cm3": 7.59, "volume_Å3_per_atom": 14.07, "magnetic_order": "ferromagnetic", "kind_of_order_is_decided_in_this_method": true, "net_moment_μB_per_formula_unit": 1.09, "formation_energy_with_spin_orbit_eV_per_atom": -1.735, "band_gap_with_spin_orbit_eV": 0.0, "states_at_fermi_level_with_spin_orbit_per_eV_per_atom": 0.07, "dimensions_of_bonding": 3, "is_polar": false, "nearest_neighbours_Å": {"Cu–O": 2.04, "Po–O": 2.09, "Ba–O": 2.92}, "neighbours": {"Ba": "12 O at 2.92 Å [BaO₁₂ cuboctahedron]", "Cu": "6 O at 2.04 Å [CuO₆ octahedron]", "Po": "6 O at 2.09 Å [PoO₆ octahedron]", "O": "1 Cu at 2.04 Å, 1 Po at 2.09 Å (Cu–O–Po 180°) and 4 Ba at 2.92 Å"}, "shortest_distances_of_other_pairs_Å": {"Ba–Cu": 3.58, "Ba–Po": 3.58}, "lowest_mixture_of_other_formulas": [{"formula": "BaPoO3", "space_group": "I4/mcm", "share_of_atoms": 0.375, "formation_energy_eV_per_atom": -1.952, "structure_is_by_analogy": true}, {"formula": "BaCu2O4", "space_group": "Cmmm", "share_of_atoms": 0.35, "formation_energy_eV_per_atom": -1.446, "structure_is_from": "our own calculations"}, {"formula": "Ba3PoO6", "space_group": "P2_1/c", "share_of_atoms": 0.25, "formation_energy_eV_per_atom": -2.269, "structure_is_by_analogy": true}, {"formula": "O2", "share_of_atoms": 0.025}], "energy_above_that_mixture_meV_per_atom": -1}, "notes_on_the_results": {"notes": ["The crystal's relaxation began in space group I4/m with 10 atoms in the primitive cell, and ended within 0.03 Å of the higher symmetry of space group Fm-3m.", "Through its 12 O, Ba shares faces with 6 Ba, 4 Cu and 4 Po, and corners with 12 Ba. Through its 6 O, Cu shares faces with 8 Ba, and corners with 6 Po. Through its 6 O, Po shares faces with 8 Ba, and corners with 6 Cu.", "Another structure of this formula, one built by analogy with a form of Ba₂CuTeO₆, in space group P-1, lies 20 meV per atom above the crystal.", "Its electrons could fill whole bands, but these overlap the next by at least 0.75 eV."]}, "run_times": {"relaxation_and_ground_state": ["The learned potential PET-MAD, first guess at the structure, which DFT may not use (10 atoms): 14 s on 4 vCPUs (Intel Xeon).", "Our DFT code, r²SCAN single point, 9 runs: from 9 s (10 atoms, 5×5×5 k-mesh, light settings) to 93 s (10 atoms, 5×5×5 k-mesh, spin-polarised, light settings) on 4 vCPUs (Intel Xeon), summing to 6.4 min.", "Our DFT code, r²SCAN single point, 3 runs (64 k-points, spin-polarised, light settings): from 18 s (20 atoms) to 2.4 min (40 atoms) on 16 vCPUs (Intel Xeon), summing to 3.0 min.", "Our DFT code, r²SCAN relaxation, 10 runs: from 47 s (10 atoms, 600 k-points, spin-polarised, 2 steps) to 76 min (40 atoms, 84 k-points, spin-polarised, 27 steps) on 16 vCPUs (Intel Xeon), summing to 2.4 h.", "Our DFT code, r²SCAN single point with band energies (10 atoms, 600 k-points, bands at 145 k-points, spin-polarised): 57 s on 16 vCPUs (Intel Xeon).", "Our DFT code, r²SCAN single point with density of states (10 atoms, 5×5×5 k-mesh, 10×10×10 k-mesh for the density of states, spin-polarised): 31 s on 16 vCPUs (Intel Xeon).", "Our DFT code, r²SCAN+SOC single point with density of states (10 atoms, 5×5×5 k-mesh, 10×10×10 k-mesh for the density of states): 1.9 min on 16 vCPUs (Intel Xeon).", "Together these used 41 vCPU-hours."]}}